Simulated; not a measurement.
{"material": "AlN with Sc on 25% of the cation sites, with the dopants filling adjacent basal planes in turn, stress-free", "wanted": "its permittivity, stiffness and piezoelectric constants", "series": ["AlN with 12 Sc on cation sites, in a cell of 48 formula units, stress-free: the dopants' arrangement changes", "AlN with n Sc on cation sites, in a cell of 48 formula units, with the dopants filling adjacent basal planes in turn, stress-free: the number n changes", "AlN with 12 X on cation sites, in a cell of 48 formula units, with the dopants filling adjacent basal planes in turn, stress-free: the element X changes"], "method": "Plane-wave PAW DFT in our DFT code, at 0 K, in a neutral periodic cell of 48 formula units, Al36Sc12N48, with a smooth cutoff centred at 570 eV (510 in HSE06). Structures were searched with the learned potential PET-MAD, and relaxed on the forces of r²SCAN+rVV10. The cell's a and c are relaxed, and it keeps its hexagonal shape. Values in r²SCAN, PBEsol, LDA and HSE06 are each relaxed again in that functional, on its own lattice. Gaps are between the last filled and the first empty level on four k-points that include Γ, after a search for lower electronic states. Optical permittivities and Born charges are by perturbation theory, on k-points that our DFT code refines. The ions' harmonic response, the stiffness and the Berry phases are by finite differences on the k-point (¼, ¼, ¼), and in HSE06 on those four points.", "definitions": "Permittivities are relative and at fixed strain, stiffnesses are at fixed field, and piezoelectric constants are the proper ones. All are those of one domain, with no part from moving walls, hopping defects or a change of phase. Axis 3 is c, from a cation to the anion that it bonds along c, and the tensors are averaged about it. d33f = e33/C33 and e31f = e31 − e33·C13/C33 are a clamped film's, kt² = e33²/(e33² + ε₀·ε33·C33), and the sound speed is the longitudinal one at open circuit. The effective polar frequency is that at which one vibration with all the Born charges' strength would give the ions' part of the permittivity. The shifts are means along axis 3, for a field or a strain along it, and linearity is tested only there. Coordinations are Hoppe's effective ones.", "known_errors": ["Mean errors of r²SCAN+rVV10 against measurements at room temperature, with marks that were set beforehand: undoped wurtzites' stiffness, 5% on 15 values (mark 10%); undoped wurtzites' piezoelectric constants, 17% on 6 values (mark 20%); undoped wurtzites' static permittivity, 8% on 5 values (mark 15%); AlScN's stiffness, 5% on 14 values (mark 10%) and 8% on 6 changes with doping (mark 50%); AlScN's piezoelectric constants e, 10% on 11 values (mark 20%) and 22% on 2 changes with doping (mark 50%); AlScN's piezoelectric constants d, 13% on 7 values (mark 30%); d33 in wurtzite alloys other than AlScN, 57% on 4 values (mark 30%), which misses; their gain in d33, 37% on 6 changes with doping (mark 50%); AlN alloys' coupling, 36% on 7 values (mark 30%) and 65% on 2 changes with doping (mark 50%), which misses; AlN alloys' sound speed, 6% on 5 values (mark 7%) and 20% on 3 changes with doping (mark 50%); AlN alloys' static permittivity, 19% on 8 values (mark 20%); wurtzites' optical permittivity, 12% on 11 values (mark 10%) and 37% on 5 changes with doping (mark 50%), which misses.", "For AlN and its alloys alone, the sizes were off by these amounts: static permittivity −35 to +15% (9 values); constants e −13 to +24% (14 values); constants d −22 to +28% (9 values); coupling −4 to +94% (7 values); stiffness −16 to +14% (19 values); optical permittivity −6 to −3% (3 values).", "Most alloys' measured values are films' or resonators', and laboratories differ by up to about half, so that error may not all be the method's. Strained films, GaN's piezoelectric constants and hosts other than AlN, GaN and ZnO weren't checked against measurements.", "Against denser k-meshes, in three alloys, the semilocal permittivities, stiffnesses and e33 moved by 0.2% at most, and the shears' e by under 2%.", "In 8 polar cells VASP, along our DFT code's patterns of shifts, differed on average by 12.6% in the ions' part of ε33, 1.2% in e33 and 0.3% in C33.", "In 12 nitride alloys, the standard deviation between two or three quasi-random arrangements was 0 to 8% in e33, 1 to 12% in d33f and 0 to 5% in ε33."], "phases": {"wurtzite": {"static_permittivity_33": {"r²SCAN+rVV10": 10.3, "r²SCAN": 10.34, "PBEsol": 11.18, "LDA": 10.94, "HSE06": 10.17}, "static_permittivity_11": {"r²SCAN+rVV10": 9.38, "r²SCAN": 9.42, "PBEsol": 9.92, "LDA": 9.72, "HSE06": 9.2}, "optical_permittivity_33": {"r²SCAN+rVV10": 4.88, "r²SCAN": 4.86, "PBEsol": 5.35, "LDA": 5.28, "HSE06": 4.67}, "optical_permittivity_11": {"r²SCAN+rVV10": 4.92, "r²SCAN": 4.9, "PBEsol": 5.36, "LDA": 5.31, "HSE06": 4.7}, "e33_C_per_m2": {"r²SCAN+rVV10": 1.4, "r²SCAN": 1.35, "PBEsol": 1.52, "LDA": 1.59, "HSE06": 1.42}, "e31_C_per_m2": {"r²SCAN+rVV10": -0.48, "r²SCAN": -0.46, "PBEsol": -0.52, "LDA": -0.54, "HSE06": -0.49}, "e15_C_per_m2": {"r²SCAN+rVV10": -0.44, "r²SCAN": -0.42, "PBEsol": -0.43, "LDA": -0.44, "HSE06": -0.43}, "d33_pm_per_V": {"r²SCAN+rVV10": 6.6, "r²SCAN": 6.3, "PBEsol": 8.2, "LDA": 8.3, "HSE06": 6.8}, "d31_pm_per_V": {"r²SCAN+rVV10": -2.8, "r²SCAN": -2.6, "PBEsol": -3.4, "LDA": -3.5, "HSE06": -2.8}, "d15_pm_per_V": {"r²SCAN+rVV10": -6.8, "r²SCAN": -6.4, "PBEsol": -6.7, "LDA": -6.7, "HSE06": -6.1}, "d33f_pm_per_V": {"r²SCAN+rVV10": 4.5, "r²SCAN": 4.33, "PBEsol": 5.34, "LDA": 5.37, "HSE06": 4.59}, "e31f_C_per_m2": {"r²SCAN+rVV10": -1.02, "r²SCAN": -0.97, "PBEsol": -1.16, "LDA": -1.22, "HSE06": -1.04}, "thickness_coupling_kt2_percent": {"r²SCAN+rVV10": 6.5, "r²SCAN": 6.0, "PBEsol": 7.6, "LDA": 8.1, "HSE06": 6.7}, "C33_GPa": {"r²SCAN+rVV10": 311, "r²SCAN": 311, "PBEsol": 284, "LDA": 296, "HSE06": 309}, "C11_GPa": {"r²SCAN+rVV10": 336, "r²SCAN": 334, "PBEsol": 316, "LDA": 331, "HSE06": 337}, "C12_GPa": {"r²SCAN+rVV10": 123, "r²SCAN": 120, "PBEsol": 121, "LDA": 128, "HSE06": 123}, "C13_GPa": {"r²SCAN+rVV10": 119, "r²SCAN": 117, "PBEsol": 119, "LDA": 126, "HSE06": 120}, "C44_GPa": {"r²SCAN+rVV10": 65, "r²SCAN": 67, "PBEsol": 64, "LDA": 65, "HSE06": 70}, "sound_speed_along_c_km_per_s": {"r²SCAN+rVV10": 9.99, "r²SCAN": 9.98, "PBEsol": 9.6, "LDA": 9.71, "HSE06": 9.96}, "gap_eV": {"r²SCAN+rVV10": 3.41, "r²SCAN": 3.44, "PBEsol": 3.02, "LDA": 2.97, "HSE06": 4.35}, "lattice_constants_A": {"r²SCAN+rVV10": [3.193, 5.127], "r²SCAN": [3.197, 5.135], "PBEsol": [3.199, 5.119], "LDA": [3.173, 5.078], "HSE06": [3.196, 5.118]}, "what_explains_them_in_r²SCAN+rVV10": {"c_over_a": 1.606, "mean_u": 0.3819, "least_and_most_buckling_of_a_column_A": [0.54, 0.67], "volume_per_cation_site_A3": 22.63, "density_g_per_cm3": 3.338, "by_element": {"Sc": {"coordination": 3.9, "bond_A": 2.024, "bader_charge_e": 1.83, "born_charge_11_33_e": [3.28, 2.66], "shift_against_N_pm_per_MV_per_cm": 0.26, "shift_against_N_pm_per_percent_of_strain": 1.04}, "Al": {"coordination": 4.0, "bond_A": 1.915, "bader_charge_e": 2.49, "born_charge_11_33_e": [2.55, 2.84], "shift_against_N_pm_per_MV_per_cm": 0.23, "shift_against_N_pm_per_percent_of_strain": 0.97}, "N": {"coordination": 3.9, "bond_A": 1.937, "bader_charge_e": -2.33, "born_charge_11_33_e": [-2.74, -2.79]}}, "effective_polar_frequency_11_33_per_cm": [618, 575], "ions'_part_of_the_permittivity_33": {"linear": 5.42, "between fields of ±1 MV/cm": 5.42}, "with_the_ions_clamped": {"e33_C_per_m2": -0.55, "C33_GPa": 398}, "ions'_part_of_e33_C_per_m2": {"linear": 1.95, "between strains of ±0.5%": 1.95}}}}, "changes": {"from": "AlN with Sc on 25% of the cation sites, stress-free", "the wurtzite phase's static permittivity along c": {"r²SCAN+rVV10": -1.67, "r²SCAN": -1.64, "PBEsol": -1.62, "LDA": -1.64, "HSE06": -1.69, "methods_agree_on_the_sign": "yes"}, "the wurtzite phase's e33, in C/m²": {"r²SCAN+rVV10": -0.85, "r²SCAN": -0.82, "PBEsol": -0.84, "LDA": -0.9, "HSE06": -0.85, "methods_agree_on_the_sign": "yes"}, "the wurtzite phase's d33 with its plane clamped, in pm/V": {"r²SCAN+rVV10": -4.56, "r²SCAN": -4.33, "PBEsol": -5.21, "LDA": -5.47, "HSE06": -4.61, "methods_agree_on_the_sign": "yes"}, "the wurtzite phase's thickness coupling kt², in %": {"r²SCAN+rVV10": -9.6, "r²SCAN": -9.0, "PBEsol": -10.4, "LDA": -11.4, "HSE06": -9.9, "methods_agree_on_the_sign": "yes"}, "the wurtzite phase's C33, in GPa": {"r²SCAN+rVV10": 63, "r²SCAN": 60, "PBEsol": 60, "LDA": 66, "HSE06": 63, "methods_agree_on_the_sign": "yes"}}, "r²SCAN+rVV10_structure_of_the_wurtzite_phase": {"cell_A": [[9.578, 0.0, 0.0], [0.0, 11.059, 0.0], [0.0, 0.0, 10.253]], "fractional_positions": {"Sc": "0.0000 0.0000 0.9978; 0.1666 0.2500 0.9978; 0.0000 0.5000 0.9978; 0.1666 0.7500 0.9978; 0.3333 0.0000 0.9978; 0.5000 0.2500 0.9978; 0.3333 0.5000 0.9978; 0.5000 0.7500 0.9978; 0.6666 0.0000 0.9978; 0.8333 0.2500 0.9978; 0.6666 0.5000 0.9978; 0.8333 0.7500 0.9978", "Al": "0.0001 0.1667 0.2625; 0.1667 0.4167 0.2625; 0.0000 0.0000 0.5007; 0.1667 0.2500 0.5007; 0.9999 0.1667 0.7390; 0.1666 0.4167 0.7390; 0.0001 0.6667 0.2625; 0.1667 0.9167 0.2625; 0.0000 0.5000 0.5007; 0.1667 0.7500 0.5007; 0.9999 0.6667 0.7390; 0.1666 0.9167 0.7390; 0.3334 0.1667 0.2625; 0.5001 0.4167 0.2625; 0.3334 0.0000 0.5007; 0.5000 0.2500 0.5007; 0.3333 0.1667 0.7390; 0.4999 0.4167 0.7390; 0.3334 0.6667 0.2625; 0.5001 0.9167 0.2625; 0.3334 0.5000 0.5007; 0.5000 0.7500 0.5007; 0.3333 0.6667 0.7390; 0.4999 0.9167 0.7390; 0.6667 0.1667 0.2625; 0.8334 0.4167 0.2625; 0.6667 0.0000 0.5007; 0.8334 0.2500 0.5007; 0.6666 0.1667 0.7390; 0.8333 0.4167 0.7390; 0.6667 0.6667 0.2625; 0.8334 0.9167 0.2625; 0.6667 0.5000 0.5007; 0.8334 0.7500 0.5007; 0.6666 0.6667 0.7390; 0.8333 0.9167 0.7390", "N": "0.0001 0.0001 0.2076; 0.1668 0.2500 0.2076; 0.0000 0.1667 0.4477; 0.1667 0.4167 0.4477; 0.9999 0.0000 0.6860; 0.1666 0.2500 0.6860; 0.9999 0.1666 0.9224; 0.1666 0.4166 0.9224; 0.0001 0.5000 0.2076; 0.1668 0.7500 0.2076; 0.0000 0.6667 0.4477; 0.1667 0.9167 0.4477; 0.9999 0.5000 0.6860; 0.1666 0.7500 0.6860; 0.9999 0.6666 0.9224; 0.1666 0.9166 0.9224; 0.3334 0.0001 0.2076; 0.5001 0.2500 0.2076; 0.3334 0.1667 0.4477; 0.5000 0.4167 0.4477; 0.3333 0.0000 0.6860; 0.4999 0.2500 0.6860; 0.3333 0.1666 0.9224; 0.4999 0.4166 0.9224; 0.3334 0.5000 0.2076; 0.5001 0.7500 0.2076; 0.3334 0.6667 0.4477; 0.5000 0.9167 0.4477; 0.3333 0.5000 0.6860; 0.4999 0.7500 0.6860; 0.3333 0.6666 0.9224; 0.4999 0.9166 0.9224; 0.6668 0.0001 0.2076; 0.8334 0.2500 0.2076; 0.6667 0.1667 0.4477; 0.8334 0.4167 0.4477; 0.6666 0.0000 0.6860; 0.8333 0.2500 0.6860; 0.6666 0.1666 0.9224; 0.8333 0.4166 0.9224; 0.6668 0.5000 0.2076; 0.8334 0.7500 0.2076; 0.6667 0.6667 0.4477; 0.8334 0.9167 0.4477; 0.6666 0.5000 0.6860; 0.8333 0.7500 0.6860; 0.6666 0.6666 0.9224; 0.8333 0.9166 0.9224"}}, "run_times": ["one phase's search with PET-MAD, and its r²SCAN+rVV10 relaxations in our DFT code, 2 runs (96 atoms): 181 to 182 s each on 8 vCPUs (AMD EPYC).", "r²SCAN+rVV10 relaxations and responses to fields and strains, for 1 phase, in our DFT code (96 atoms): 787 s on 16 vCPUs (AMD EPYC).", "the phases relaxed again in r²SCAN, in our DFT code, with steps from PET-MAD (96 atoms): 35 s on 8 vCPUs (AMD EPYC).", "r²SCAN relaxations and responses to fields and strains, for 1 phase, in our DFT code (96 atoms): 651 s on 16 vCPUs (AMD EPYC).", "the phases relaxed again in PBEsol, in our DFT code, with steps from PET-MAD (96 atoms): 45 s on 8 vCPUs (AMD EPYC).", "PBEsol relaxations and responses to fields and strains, for 1 phase, in our DFT code (96 atoms): 436 s on 16 vCPUs (AMD EPYC).", "the phases relaxed again in LDA, in our DFT code, with steps from PET-MAD (96 atoms): 32 s on 8 vCPUs (AMD EPYC).", "LDA relaxations and responses to fields and strains, for 1 phase, in our DFT code (96 atoms): 397 s on 16 vCPUs (AMD EPYC).", "HSE06 relaxations and responses to fields and strains, for 1 phase, in our DFT code (96 atoms): 128 s on one H200."]}